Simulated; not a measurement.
{"formula": "Fe2MnSi", "space_group": "Fm-3m", "property": "relaxed structure and ground state", "method": {"name": "r²SCAN+D3", "program": "dft", "in_general": "The crystal is relaxed with density functional theory in a plane-wave PAW code, using r²SCAN+D3, with spin. That is r²SCAN, a meta-GGA functional, with the D3(BJ) correction for dispersion forces. DFT starts from a learned potential's guess (PET-MAD or PET-OMat) where that lies near the starting structure, and from the starting structure too where the guess goes far. A few collinear magnetic orders are tried wherever a moment survives, and the relaxation keeps the starting symmetry unless such an order lowers it. All this is at 0 K, for perfectly ordered crystals, without zero-point energy, spin–orbit coupling or a Hubbard U. D3 adds an attraction between pairs of atoms, whose strength goes by their elements and their numbers of neighbours. It is used with Becke–Johnson damping and without its three-body term. D4 has one, but its pair terms differ too, since they depend on charges and have other fitted numbers. In the binding between layers, chains or molecules, that difference outweighed the triples in about half of 38 crystals that we compared. For some elements the pairs' strength can change abruptly with the number of neighbours, which put steps of up to 75 meV per atom in the energies of their measured crystals as we scaled the cells. Such steps turned up with Cr, Mn, Fe, Co, Ni, Ge, Mo, Tc, Ru, Pd, In, Sn, W, Re, Tl and Pb, though seldom with some of them.", "caveats": ["In our tests, without D3, r²SCAN made most magnetic metals' net moments too large, a few by over half. A weak moment can be several times too large, and even a large one may not be real.", "r²SCAN puts the magnetic metals Cr, Fe and Co too low in energy beside many of their compounds, so one that has been made can seem unstable, most of all where that element is among its competing phases. In our tests, the formation energies of CoSb, Co₂P, Zr₂Co, HfCo₂, FeGe, FeSi and Cr₃Si lay about 0.1 to 0.2 eV per atom above measured ones, but those of Pt's alloys with Cr or Fe (CrPt₃, FePt, FePt₃ and Fe₃Pt) lay about as far below."]}, "notes": ["r²SCAN puts the magnetic metals Cr, Fe and Co too low in energy beside many of their compounds, so one that has been made can seem unstable, most of all where that element is among its competing phases. In our tests, the formation energies of CoSb, Co₂P, Zr₂Co, HfCo₂, FeGe, FeSi and Cr₃Si lay about 0.1 to 0.2 eV per atom above measured ones, but those of Pt's alloys with Cr or Fe (CrPt₃, FePt, FePt₃ and Fe₃Pt) lay about as far below.", "In our tests, without D3, r²SCAN made most magnetic metals' net moments too large, a few by over half. A weak moment can be several times too large, and even a large one may not be real.", "The dispersion term of r²SCAN+D3 can change abruptly with an atom's number of neighbours. As we scaled measured crystals' cells, this put steps of up to 75 meV per atom in the energies of some with Mn, and of up to 43 meV per atom in the energies of some with Fe. We didn't check this crystal or its elements' references for such a step. One could make its cell and energy wrong."], "values": {"volume_Å3_per_atom": 10.66, "density_g_per_cm3": 7.59, "formation_energy_eV_per_atom": -0.229, "band_gap_eV": 0.0, "magnetic_order": "antiferromagnetic", "net_spin_moment_μB_per_formula_unit": 0.0, "largest_atomic_spin_moment_μB": 2.73}, "structure": {"cell": {"a": 5.545}, "sites": [["Fe", "8c", 0.25, 0.25, 0.25], ["Mn", "4a", 0, 0, 0], ["Si", "4b", 0.5, 0.5, 0.5]], "relaxed_in": "r²SCAN+D3", "starting_structure": "a calculated one from the Materials Project", "before_relaxation": {"space_group": "Fm-3m", "cell": {"a": 5.547}, "sites": [["Fe", "8c", 0.25, 0.25, 0.25], ["Mn", "4a", 0, 0, 0], ["Si", "4b", 0.5, 0.5, 0.5]]}}, "notes_on_the_results": {"notes": ["Relaxed Fe₂MnSi: space group Fm-3m, 4 atoms in the primitive cell, 10.66 Å³ per atom, 7.59 g/cm³", "Neighbours: Fe has 4 Si at 2.40 Å, 4 Mn at 2.40 Å and 6 Fe at 2.77 Å. Mn has 8 Fe at 2.40 Å and 6 Si at 2.77 Å. Si has 8 Fe at 2.40 Å and 6 Mn at 2.77 Å. The shortest Mn–Mn distance is 3.92 Å and Si–Si 3.92 Å.", "Formation energy: −0.229 eV per atom, from ferromagnetic bcc Fe (space group Im-3m), antiferromagnetic δ-Mn (space group Im-3m, not its usual form) and Si (space group Fd-3m).", "Magnetism: antiferromagnetic, with no net moment. Spins are opposed in 1/4 of the Fe–Mn pairs at 2.40 Å and in half of the Fe–Fe pairs at 2.77 Å. The moments within atomic spheres, whose radii are about 0.4 of each atom's shortest bond and so grow with it, are Fe ±0.86, Mn ±2.73 μB.", "This is the lowest state found from 13 collinear starts. On the structure relaxed from parallel spins, rougher runs with fewer k-points give the states these energies in meV per Fe or Mn atom, by the share of pairs that are opposed: this order (1/4 of Fe–Mn at 2.39 Å and half of Fe–Fe at 2.76 Å), −40; half of Fe–Mn at 2.39 Å and 2/3 of Fe–Fe at 2.76 Å (1.2 μB on Fe), −6.6; half of Fe–Mn at 2.39 Å and 1/3 of Fe–Fe at 2.76 Å (1.6 μB on Fe), −1.7; parallel (0.2 μB on Fe), 0. With each relaxed and with the full k-points, this state lies 47 meV per Fe or Mn atom below parallel spins. The list leaves out the state without moments, which lies at +536.", "This order strains the crystal by up to 0.3% and shifts atoms by up to 0.03 Å, which is averaged out in the structure above.", "Band gap (r²SCAN+D3): none, so it is a metal. The density of states at the Fermi level, averaged over about 0.1 eV, is 0.58 per eV per atom."]}, "run_times": {"this_calculation": ["r²SCAN+D3 single point, 16 runs: from 4 s (4 atoms, 9×9×9 k-mesh, light settings) to 11 s (8 atoms, 512 k-points, spin-polarised, light settings) on 4 vCPUs (Intel Xeon), summing to 1.7 min.", "r²SCAN+D3 relaxation (4 atoms, 1,024 k-points, spin-polarised, 5 steps): 7 s on 4 vCPUs (Intel Xeon).", "r²SCAN+D3 relaxation, 5 runs (spin-polarised): from 6 s (4 atoms, 17×17×17 k-mesh, 2 steps) to 10 s (8 atoms, 490 k-points, 7 steps) on 16 vCPUs (AMD EPYC), summing to 36 s.", "r²SCAN+D3 single point (8 atoms, 512 k-points, spin-polarised, light settings): 2.2 min on 4 vCPUs (Intel Xeon).", "r²SCAN+D3 single point, 3 runs (8 atoms, spin-polarised): from 14 s to 45 s (both of those: 2,916 k-points) on 16 vCPUs (AMD EPYC), summing to 77 s.", "r²SCAN+D3 single point with band energies (8 atoms, 2,916 k-points, bands at 266 k-points, spin-polarised): 17 s on 16 vCPUs (AMD EPYC).", "s-dftd3, D3 dispersion energies at several volumes (4 atoms): 1 s on 4 vCPUs (Intel Xeon).", "Together these used 51 vCPU-minutes."]}}